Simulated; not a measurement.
{"formula": "Ba2Sn8Bi", "space_group": "P-1", "property": "Bader charges", "method": {"name": "r²SCAN, with Bader's analysis of the density", "program": "our DFT code", "known_error": "In our tests on over 100 crystals, our DFT code's and VASP's mean charges of an element differed by 0.01 e in the median, and by about 0.3 e at most, in perchlorates, where our DFT code's match a calculation with all the electrons."}, "notes": ["Sites are numbered by element in the order of the structure's list, and are given only where an element's atoms differ by 0.05 e or more.", "A Bader charge is not an oxidation state: in a salt it's usually smaller, and in an alloy it also counts how the atoms share the space.", "Our own script averages the atoms' charges, and gives any maximum of the density on a bond between two like atoms of a non-metal or metalloid to those atoms.", "Electrons between the atoms, as in an electride, count as an atom's unless the density has a maximum there.", "The values leave out spin–orbit coupling.", "The remaining notes are on the crystal's structure and ground state.", "r²SCAN puts grey tin, the reference for Sn, about 0.1 eV per atom too far below white tin, the metal (against the real difference in Mehl et al., arXiv:2010.07168). So a metal's formation energy can be about 0.1 eV too high for each Sn atom, as our fit to measured intermetallics also finds, with a wide scatter. That changes its energy above the hull only where elemental Sn is a competing phase."], "values": {"mean_charges_e": {"Ba": 1.19, "Sn": -0.27, "Bi": -0.25}, "charges_of_unlike_sites_e": {"Sn1": -0.14, "Sn2": -0.48, "Sn3": -0.26, "Sn4": -0.18}, "mean_basin_volumes_Å3": {"Ba": 28.3, "Sn": 32.0, "Bi": 34.4}}, "structure": {"cell": {"a": 6.755, "b": 6.798, "c": 9.153, "alpha": 70.76, "beta": 76.69, "gamma": 61.29}, "sites": [["Ba", "2i", 0.2464, 0.5703, 0.3475], ["Sn", "2i", 0.0095, 0.7374, 0.758], ["Sn", "2i", 0.2875, 0.9716, 0.5047], ["Sn", "2i", 0.3294, 0.2127, 0.7633], ["Sn", "2i", 0.4405, 0.2989, 0.0297], ["Bi", "1a", 0, 0, 0]], "relaxed_in": "r²SCAN", "starting_structure": "a calculated one from the Alexandria database"}, "ground_state": {"method": "r²SCAN", "program": "our DFT code", "energy_above_hull_meV_per_atom": 105, "magnetic_order": "none"}, "run_times": {"this_property": ["Our DFT code, r²SCAN single point with Bader charges (11 atoms, 280 k-points): 17 s on 16 vCPUs (AMD EPYC)."]}}